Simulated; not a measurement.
{"material": "amorphous SnO₂ on monolayer WS₂", "family": "amorphous insulators on monolayer channels", "design": {"channel": "WS2", "host": "Sn", "guest": null, "share": 0.3, "nitrogen": 0}, "what": "one periodic stack of amorphous SnO₂ and monolayer WS₂, with two interfaces", "formula": "Sn40W12H8O84S24", "method": "A stack is periodic, with one perfect trigonal prismatic sheet of 12 formula units between the two faces of a film of the insulator. The film was melted and quenched alone by the learned potential PET-MAD, with every mass set to 25 u, and four hydrogens on each face, which extra anions balance (two H₂O in an oxide). Restraints kept it within 21 Å, the anions apart, and each hydrogen on an anion near its face. That potential, with D3's dispersion, laid the sheet on the film and set the stack's height. Then r²SCAN+rVV10 relaxed its atoms for up to about eight steps at Γ, and r²SCAN at one other k-point lined up the sheet and the film's middle by the potentials at their atoms. The insulator's edges are medians over 6 cells of the glass alone, which PET-MAD quenched and r²SCAN relaxed. They are from PBE0 with 1/ε∞ of exact exchange, in one snapshot of PET-MAD's zero-point and 300 K vibrations. The sheet is cut from the 2H crystal, as r²SCAN+rVV10 relaxes that. Its edges are the free sheet's in HSE06, each moved as spin–orbit coupling moves r²SCAN's. The code is our DFT code, but for the crystal, the spin–orbit shifts and the glass's ε∞, which are VASP's.", "check_against_measurements": {"summary": "This method failed its check, against 20 barriers for holes by photoemission on MoS₂ and WS₂ of one or more layers. A change of insulator was 1.31 eV off (root mean square), where 0.5 was allowed and predicting no change gives 1.28. The values were 1.0 eV off, and the worst, one each of TiO₂ and ZnO, 2.5 eV. Three changes of channel on silica were 0.95 eV off, against 0.57. Six conduction edges by internal photoemission were from 0.4 eV too low to 1.4 eV too high. These figures are from before hydrogen was tethered to the anions in the melt. The channel's gap, which the barrier for electrons subtracts, is unchecked, as are the density, the permittivity and the bonds.", "properties": {}}, "caveats": ["The barriers rest on the dipoles of the film's faces, which the potential and the assumed amount of hydrogen set, and the standard errors leave that out. The potential feels no long-range field, and nothing keeps a film unpolarised. So a stack's barriers are for the film's middle, between faces whose own can differ by 2 eV. An insulator that is grown on a sheet may meet it quite differently, and its screening of the sheet's gap isn't included.", "A stack has a gap if r²SCAN gives it over 0.3 eV at its one k-point. The others are averaged in, and the mean is unsound if they are the majority.", "By our own rule, a cell is partly crystallised if its cations' strongest Bragg peak is over half a perfect crystal's. Glassy ones have 0.15 to 0.4 of it, and some lie between.", "The hybrid's gaps of these glasses can miss those of real films by about 2 eV either way. Silica's is 9.9 eV against a measured 8.9 (Afanas'ev and Stesmans, 2000).", "The quick quench leaves defects in some films, such as molecules of water, or silicon with under four anions."], "this_stack": {"electron_barrier_ev": -2.436, "hole_barrier_ev": 3.235, "r2scan_gap_at_one_k_point_ev": 0.183}, "mean_of_all_stacks": {"electron_barrier_ev": -2.174, "hole_barrier_ev": 2.972, "percent_with_a_gap": 56.25}, "partly_crystallised": false, "strongest_bragg_peak_of_the_cations": 0.27, "closest_pair_across_without_hydrogen": {"atoms": "S–O", "angstrom": 2.83}, "hydrogens_on_no_anion": 0, "oxygens_with_two_or_more_hydrogens": 0, "quench_ps": 14.4, "structure_from_learned_potential": {"lattice_angstrom": [[10.97, 0.0, 0.0], [-5.485, 9.5, 0.0], [0.0, 0.0, 26.074]], "sites_fractional": [["W", 0.1467, 0.6571, 0.0521], ["S", 0.8109, 0.3204, 0.9937], ["S", 0.8127, 0.3242, 0.1129], ["W", 0.3128, 0.9895, 0.052], ["S", 0.9792, 0.6559, 0.9923], ["S", 0.9804, 0.6568, 0.1114], ["W", 0.146, 0.1563, 0.0519], ["S", 0.8138, 0.8237, 0.9924], ["S", 0.8128, 0.8218, 0.1118], ["W", 0.3135, 0.4906, 0.0515], ["S", 0.9789, 0.1566, 0.9925], ["S", 0.9806, 0.1562, 0.1126], ["W", 0.4797, 0.8235, 0.052], ["S", 0.1447, 0.4886, 0.9932], ["S", 0.1471, 0.4903, 0.112], ["W", 0.4791, 0.3227, 0.0508], ["S", 0.146, 0.9896, 0.992], ["S", 0.1461, 0.9902, 0.1119], ["W", 0.6459, 0.656, 0.0514], ["S", 0.3118, 0.3233, 0.9913], ["S", 0.314, 0.3246, 0.1105], ["W", 0.8133, 0.9899, 0.0525], ["S", 0.48, 0.6578, 0.9918], ["S", 0.4799, 0.6564, 0.1115], ["W", 0.6453, 0.1554, 0.0532], ["S", 0.313, 0.8229, 0.9919], ["S", 0.313, 0.8232, 0.1121], ["W", 0.8121, 0.489, 0.0521], ["S", 0.4803, 0.1551, 0.992], ["S", 0.4782, 0.1578, 0.112], ["W", 0.9803, 0.8232, 0.0521], ["S", 0.6471, 0.4901, 0.9913], ["S", 0.6434, 0.4885, 0.1105], ["W", 0.9784, 0.3218, 0.053], ["S", 0.6469, 0.99, 0.9926], ["S", 0.6464, 0.9888, 0.1126], ["Sn", 0.4443, 0.3237, 0.4156], ["O", 0.9326, 0.4443, 0.8998], ["O", 0.2772, 0.4296, 0.7389], ["Sn", 0.3224, 0.2959, 0.7051], ["O", 0.7407, 0.871, 0.8725], ["Sn", 0.2362, 0.3879, 0.5303], ["O", 0.4587, 0.2538, 0.656], ["O", 0.3925, 0.8273, 0.4987], ["O", 0.1962, 0.0304, 0.6055], ["O", 0.4023, 0.0739, 0.529], ["Sn", 0.6142, 0.4879, 0.5358], ["O", 0.5773, 0.3521, 0.4765], ["O", 0.6156, 0.8213, 0.5949], ["Sn", 0.1728, 0.8715, 0.3168], ["Sn", 0.1389, 0.956, 0.4298], ["Sn", 0.2163, 0.7376, 0.6608], ["O", 0.3644, 0.67, 0.6608], ["O", 0.6487, 0.0935, 0.6698], ["O", 0.1591, 0.2567, 0.6516], ["O", 0.6609, 0.6757, 0.5106], ["O", 0.953, 0.7836, 0.3379], ["O", 0.4791, 0.356, 0.2542], ["O", 0.9941, 0.1885, 0.853], ["O", 0.0635, 0.0719, 0.402], ["O", 0.7968, 0.6675, 0.694], ["O", 0.8929, 0.1624, 0.446], ["O", 0.7253, 0.0091, 0.776], ["O", 0.8857, 0.0745, 0.2693], ["Sn", 0.8948, 0.3736, 0.3491], ["O", 0.3676, 0.0497, 0.3048], ["O", 0.1136, 0.9094, 0.5054], ["O", 0.6615, 0.5558, 0.61], ["Sn", 0.3321, 0.9897, 0.7537], ["O", 0.2422, 0.8633, 0.8134], ["Sn", 0.2692, 0.7053, 0.8325], ["O", 0.1177, 0.657, 0.4993], ["Sn", 0.9631, 0.8246, 0.7317], ["O", 0.8382, 0.3133, 0.5193], ["Sn", 0.6771, 0.3954, 0.6438], ["O", 0.9056, 0.851, 0.5887], ["O", 0.7965, 0.5422, 0.1989], ["Sn", 0.6784, 0.5292, 0.7593], ["O", 0.3968, 0.3638, 0.5586], ["O", 0.2038, 0.1772, 0.2171], ["O", 0.0502, 0.3355, 0.3583], ["O", 0.3814, 0.5911, 0.5153], ["O", 0.8644, 0.4166, 0.6187], ["O", 0.2524, 0.1147, 0.7394], ["Sn", 0.877, 0.144, 0.5271], ["Sn", 0.7243, 0.0313, 0.4037], ["O", 0.5281, 0.1348, 0.772], ["Sn", 0.7418, 0.764, 0.64], ["O", 0.3666, 0.8859, 0.6085], ["O", 0.097, 0.5425, 0.7973], ["O", 0.738, 0.1736, 0.3474], ["Sn", 0.2506, 0.8538, 0.5426], ["O", 0.8932, 0.6246, 0.7733], ["O", 0.8674, 0.7981, 0.2476], ["O", 0.1213, 0.0247, 0.3043], ["O", 0.9757, 0.9274, 0.7935], ["Sn", 0.2662, 0.6332, 0.4641], ["O", 0.1381, 0.8336, 0.7089], ["Sn", 0.0997, 0.2661, 0.4186], ["O", 0.3496, 0.1068, 0.4156], ["O", 0.3854, 0.8784, 0.7077], ["Sn", 0.5553, 0.7264, 0.8465], ["Sn", 0.5062, 0.1007, 0.3662], ["O", 0.1109, 0.7503, 0.2573], ["O", 0.5624, 0.3886, 0.8111], ["O", 0.0833, 0.182, 0.5371], ["O", 0.6037, 0.3043, 0.5716], ["O", 0.6043, 0.8375, 0.44], ["O", 0.4274, 0.7819, 0.8827], ["O", 0.526, 0.9274, 0.3596], ["Sn", 0.9082, 0.9345, 0.3082], ["Sn", 0.5858, 0.8217, 0.5177], ["O", 0.4182, 0.7123, 0.7862], ["O", 0.8849, 0.4992, 0.4013], ["O", 0.6589, 0.0427, 0.5314], ["O", 0.7295, 0.3894, 0.7163], ["O", 0.6222, 0.794, 0.6924], ["O", 0.9004, 0.1437, 0.6074], ["O", 0.2043, 0.5093, 0.8755], ["Sn", 0.0083, 0.3398, 0.6452], ["O", 0.1939, 0.8363, 0.3894], ["O", 0.9142, 0.7831, 0.4382], ["O", 0.7423, 0.5585, 0.3137], ["O", 0.1014, 0.7065, 0.5937], ["O", 0.9201, 0.4568, 0.2821], ["Sn", 0.9432, 0.4806, 0.7446], ["Sn", 0.3021, 0.1964, 0.2825], ["O", 0.6233, 0.6684, 0.7822], ["Sn", 0.9705, 0.5156, 0.5511], ["Sn", 0.5357, 0.4822, 0.3136], ["O", 0.5183, 0.6516, 0.3055], ["O", 0.4637, 0.5348, 0.8788], ["O", 0.3253, 0.6206, 0.3953], ["Sn", 0.3811, 0.183, 0.5861], ["O", 0.0781, 0.5404, 0.6848], ["O", 0.2879, 0.3221, 0.4553], ["O", 0.3408, 0.3289, 0.3459], ["Sn", 0.9023, 0.6228, 0.2625], ["Sn", 0.5207, 0.7391, 0.371], ["O", 0.5692, 0.3066, 0.3617], ["O", 0.5919, 0.5511, 0.3944], ["O", 0.9137, 0.2867, 0.7127], ["Sn", 0.4468, 0.6201, 0.7247], ["Sn", 0.8832, 0.795, 0.5139], ["O", 0.8344, 0.3218, 0.7981], ["Sn", 0.7069, 0.1595, 0.7429], ["Sn", 0.616, 0.1917, 0.5057], ["Sn", 0.0034, 0.3703, 0.8458], ["O", 0.9239, 0.9422, 0.6783], ["Sn", 0.0342, 0.0613, 0.6165], ["Sn", 0.8648, 0.0061, 0.8207], ["O", 0.1053, 0.4385, 0.5783], ["O", 0.6088, 0.1176, 0.4354], ["O", 0.5214, 0.4802, 0.7045], ["Sn", 0.811, 0.6265, 0.3876], ["Sn", 0.53, 0.8912, 0.6522], ["O", 0.8168, 0.9398, 0.5101], ["O", 0.7551, 0.8905, 0.3601], ["O", 0.1224, 0.417, 0.4721], ["O", 0.8368, 0.5855, 0.5277], ["H", 0.7377, 0.4421, 0.2038], ["H", 0.8311, 0.8095, 0.2153], ["H", 0.8204, 0.0953, 0.2868], ["H", 0.2691, 0.2559, 0.1964], ["H", 0.2874, 0.4961, 0.8782], ["H", 0.0127, 0.4999, 0.9215], ["H", 0.5568, 0.2978, 0.8048], ["H", 0.4874, 0.4725, 0.86]]}, "structure_after_r2scan": {"lattice_angstrom": [[10.97, 0.0, 0.0], [-5.485, 9.5, 0.0], [0.0, 0.0, 26.074]], "sites_fractional": [["W", 0.103, 0.6409, 0.0509], ["S", 0.7677, 0.3056, 0.9917], ["S", 0.7683, 0.3074, 0.1118], ["W", 0.2687, 0.9738, 0.0507], ["S", 0.9354, 0.6405, 0.9908], ["S", 0.9373, 0.6416, 0.1104], ["W", 0.102, 0.1402, 0.0506], ["S", 0.7683, 0.807, 0.9909], ["S", 0.7693, 0.8066, 0.1111], ["W", 0.27, 0.4749, 0.051], ["S", 0.9347, 0.1406, 0.9909], ["S", 0.9359, 0.1397, 0.1114], ["W", 0.4356, 0.8071, 0.051], ["S", 0.1018, 0.4722, 0.9923], ["S", 0.1027, 0.4743, 0.1115], ["W", 0.4357, 0.3071, 0.0502], ["S", 0.1022, 0.974, 0.9903], ["S", 0.1021, 0.9737, 0.1107], ["W", 0.602, 0.6398, 0.0509], ["S", 0.2688, 0.3078, 0.9904], ["S", 0.2693, 0.3076, 0.1101], ["W", 0.769, 0.9737, 0.0511], ["S", 0.436, 0.6413, 0.9909], ["S", 0.4361, 0.6408, 0.1113], ["W", 0.6021, 0.1398, 0.0515], ["S", 0.2695, 0.807, 0.9905], ["S", 0.269, 0.8077, 0.111], ["W", 0.769, 0.4737, 0.0512], ["S", 0.4363, 0.1399, 0.9906], ["S", 0.4348, 0.1404, 0.1108], ["W", 0.9359, 0.8075, 0.0506], ["S", 0.603, 0.4741, 0.9904], ["S", 0.6012, 0.4726, 0.1106], ["W", 0.9344, 0.3063, 0.0518], ["S", 0.6024, 0.9737, 0.991], ["S", 0.6022, 0.9732, 0.1114], ["Sn", 0.4544, 0.323, 0.4143], ["O", 0.9184, 0.4436, 0.8967], ["O", 0.2856, 0.4357, 0.7365], ["Sn", 0.3346, 0.3027, 0.7048], ["O", 0.7543, 0.8791, 0.8711], ["Sn", 0.2461, 0.3873, 0.5296], ["O", 0.4705, 0.2585, 0.6557], ["O", 0.4043, 0.8276, 0.4998], ["O", 0.2062, 0.0327, 0.6042], ["O", 0.4138, 0.0772, 0.5282], ["Sn", 0.6248, 0.49, 0.5358], ["O", 0.5872, 0.3543, 0.476], ["O", 0.627, 0.8251, 0.5954], ["Sn", 0.192, 0.8659, 0.3163], ["Sn", 0.1473, 0.9523, 0.4269], ["Sn", 0.2285, 0.7447, 0.6604], ["O", 0.3758, 0.6768, 0.6601], ["O", 0.6589, 0.1017, 0.6693], ["O", 0.1721, 0.2612, 0.6509], ["O", 0.672, 0.6787, 0.5117], ["O", 0.9775, 0.7909, 0.3438], ["O", 0.5054, 0.3617, 0.2543], ["O", 0.008, 0.2011, 0.8505], ["O", 0.0665, 0.0675, 0.3965], ["O", 0.8088, 0.6731, 0.6942], ["O", 0.9061, 0.1616, 0.446], ["O", 0.739, 0.0152, 0.7743], ["O", 0.9408, 0.1079, 0.2841], ["Sn", 0.9009, 0.3783, 0.3501], ["O", 0.393, 0.0429, 0.3035], ["O", 0.1264, 0.9121, 0.5035], ["O", 0.6724, 0.5566, 0.6104], ["Sn", 0.3446, 0.9965, 0.7533], ["O", 0.2507, 0.8677, 0.8117], ["Sn", 0.2805, 0.7123, 0.8326], ["O", 0.1284, 0.6592, 0.4981], ["Sn", 0.9752, 0.8299, 0.7323], ["O", 0.8505, 0.316, 0.5183], ["Sn", 0.6899, 0.3953, 0.6431], ["O", 0.9175, 0.853, 0.5893], ["O", 0.7795, 0.5523, 0.2025], ["Sn", 0.691, 0.5356, 0.7591], ["O", 0.407, 0.3631, 0.5575], ["O", 0.2415, 0.1463, 0.2133], ["O", 0.0664, 0.3566, 0.3603], ["O", 0.3915, 0.5894, 0.5152], ["O", 0.8776, 0.4197, 0.618], ["O", 0.2662, 0.1221, 0.7389], ["Sn", 0.8882, 0.1466, 0.5278], ["Sn", 0.736, 0.0301, 0.4045], ["O", 0.5401, 0.1405, 0.7713], ["Sn", 0.7528, 0.7672, 0.6403], ["O", 0.3794, 0.8953, 0.6083], ["O", 0.1089, 0.5473, 0.7974], ["O", 0.7519, 0.1751, 0.349], ["Sn", 0.263, 0.8583, 0.542], ["O", 0.9065, 0.6312, 0.773], ["O", 0.8904, 0.8197, 0.2553], ["O", 0.1537, 0.0273, 0.3066], ["O", 0.9897, 0.9377, 0.7927], ["Sn", 0.2774, 0.6344, 0.4644], ["O", 0.1496, 0.8416, 0.7069], ["Sn", 0.1085, 0.2683, 0.4166], ["O", 0.3581, 0.1063, 0.4139], ["O", 0.3973, 0.8842, 0.7079], ["Sn", 0.5681, 0.7351, 0.8458], ["Sn", 0.5204, 0.0998, 0.3674], ["O", 0.1165, 0.7461, 0.257], ["O", 0.5753, 0.3945, 0.8105], ["O", 0.094, 0.1827, 0.5372], ["O", 0.616, 0.3057, 0.5712], ["O", 0.6168, 0.8383, 0.4415], ["O", 0.442, 0.7948, 0.8806], ["O", 0.5398, 0.9263, 0.3607], ["Sn", 0.9452, 0.9532, 0.3192], ["Sn", 0.5971, 0.8248, 0.5186], ["O", 0.4266, 0.7152, 0.7857], ["O", 0.8881, 0.5007, 0.403], ["O", 0.6702, 0.0454, 0.5324], ["O", 0.742, 0.3956, 0.7158], ["O", 0.6334, 0.7996, 0.6923], ["O", 0.9124, 0.1481, 0.6077], ["O", 0.2074, 0.5214, 0.8796], ["Sn", 0.0225, 0.3456, 0.6451], ["O", 0.2163, 0.8374, 0.3898], ["O", 0.9225, 0.7862, 0.4393], ["O", 0.752, 0.577, 0.3151], ["O", 0.1153, 0.7101, 0.5927], ["O", 0.9184, 0.4629, 0.284], ["Sn", 0.9565, 0.4865, 0.7445], ["Sn", 0.3337, 0.1909, 0.2804], ["O", 0.635, 0.6742, 0.7818], ["Sn", 0.9829, 0.5188, 0.5503], ["Sn", 0.5436, 0.4881, 0.3129], ["O", 0.5182, 0.6513, 0.3055], ["O", 0.475, 0.5459, 0.8789], ["O", 0.3399, 0.6211, 0.3965], ["Sn", 0.3927, 0.1841, 0.5861], ["O", 0.0904, 0.5479, 0.6845], ["O", 0.2927, 0.3153, 0.4529], ["O", 0.3552, 0.3253, 0.3429], ["Sn", 0.906, 0.6306, 0.2613], ["Sn", 0.5352, 0.739, 0.3724], ["O", 0.5836, 0.3055, 0.3624], ["O", 0.5972, 0.5522, 0.3949], ["O", 0.927, 0.2922, 0.7122], ["Sn", 0.4578, 0.6258, 0.7244], ["Sn", 0.8948, 0.798, 0.5148], ["O", 0.8447, 0.3279, 0.7972], ["Sn", 0.7199, 0.1669, 0.7426], ["Sn", 0.6282, 0.1946, 0.5061], ["Sn", 0.0098, 0.3795, 0.848], ["O", 0.9354, 0.947, 0.6783], ["Sn", 0.0454, 0.0649, 0.6168], ["Sn", 0.8788, 0.0164, 0.8203], ["O", 0.1172, 0.4408, 0.5776], ["O", 0.6191, 0.1153, 0.4366], ["O", 0.5319, 0.4856, 0.7049], ["Sn", 0.8191, 0.6309, 0.3885], ["Sn", 0.542, 0.8981, 0.6522], ["O", 0.8289, 0.943, 0.5111], ["O", 0.7669, 0.8887, 0.3613], ["O", 0.1337, 0.4172, 0.4718], ["O", 0.848, 0.5879, 0.5278], ["H", 0.6941, 0.4682, 0.2137], ["H", 0.8644, 0.8442, 0.2232], ["H", 0.8586, 0.1139, 0.2938], ["H", 0.2951, 0.226, 0.191], ["H", 0.2884, 0.5059, 0.8833], ["H", 0.9892, 0.5106, 0.9197], ["H", 0.5692, 0.3034, 0.8045], ["H", 0.4987, 0.482, 0.8614]]}, "definitions": "The barrier for holes is the channel's valence edge less the insulator's, and that for electrons is the insulator's conduction edge less the channel's. By our own rule, the glass's valence edge passes over one filled level for every 20 anions, which in oxides usually puts it 0.2 to 0.7 eV under the highest, and with nitrogen can put it further. Its conduction edge passes over up to as many empty levels that are spread over fewer than ten atoms.", "run_times": ["r²SCAN and HSE06 on the channel in our DFT code, 2 runs (3 to 12 atoms): 22 to 28 s each on 16 vCPUs (AMD EPYC, Intel Xeon).", "melt, quench and vibrations of the glass with PET-MAD, 6 runs (111 atoms): 838 to 2,584 s each on 4 vCPUs (AMD EPYC, Intel Xeon).", "r²SCAN relaxation of the glass in our DFT code, 6 runs (111 atoms): 96 to 337 s each on 16 vCPUs (AMD EPYC).", "levels of the glass in our DFT code, once with HSE06 and twice with dielectric-dependent PBE0, 6 runs (111 atoms): 281 to 1,157 s each on 16 vCPUs (AMD EPYC, Intel Xeon).", "melt and quench of the film with PET-MAD, 16 runs (132 atoms): 1,699 to 2,839 s each on 4 vCPUs (AMD EPYC).", "relaxation of the sheet on the film with PET-MAD and D3, 16 runs (168 atoms): 513 to 795 s each on 4 vCPUs (AMD EPYC).", "r²SCAN+rVV10 relaxation of the stack in our DFT code, 16 runs (168 atoms): 69 to 155 s each on 16 vCPUs (AMD EPYC, Intel Xeon)."]}